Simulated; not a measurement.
{"series": "Capture at the levels of Hf_Si–Cu_i in α-quartz SiO₂", "what_changes": "the charge", "about": "These values are gathered from the members' own records, and the series may have further members that aren't given here. A pair of members is compared in the methods that have both. The methods disagree on it if two put it in opposite orders, each by more than any stated margin, and it's otherwise too close to tell if one is within that margin. Signs are counted likewise. A percentage is null where the mean size is within the margin. Agreement between methods doesn't show that they're right.", "quantities": [{"quantity": "the level above the valence band, in eV", "methods_and_checks": ["DFT, in supercells of 120 to 224 sites, with the screened hybrid HSE06, r²SCAN with 1/ε∞ of exact exchange (DD-r²SCAN), the middle-range hybrid HISS and plain r²SCAN. Each has its own band edges and its own curves, along the line between the two charges' minima. A small v is a vacancy. HSE06's levels passed their lab check, missing 55 measured ones, mostly in Si, Ge and GaN, by 0.13 eV on average (10% of the gap), while HISS's and r²SCAN's failed it. HSE06's differences within a host missed by 0.14 eV, nearly their own mean size, its only three in oxides were about 0.4 eV too shallow, and no gate oxide or silicon nitride was checked."], "members": [{"member": "(+2/+1)", "note": "Its own record has further notes.", "HSE06": 1.48, "DD-r²SCAN": 3.56, "HISS": 2.08, "r²SCAN": 0.64}, {"member": "(+1/0)", "note": "0 is never the stable charge. Its own record has further notes.", "HSE06": 6.07, "DD-r²SCAN": 7.87, "HISS": 6.89, "r²SCAN": 5.07}], "agreement": {"margin": 0.03, "all methods": {"on_each_member's_sign": {"disagree": 0}, "on_each_pair's_order": {"disagree": 0}}, "DD-r²SCAN against HSE06": {"on_each_member's_sign": {"disagree": 0}, "on_each_pair's_order": {"disagree": 0}, "mean_difference": 1.94, "mean_absolute_difference_as_percent_of_the_mean_size": 51.4, "mean_absolute_difference_in_changes_between_members_as_percent_of_their_mean_size": 6.1}, "HISS against HSE06": {"on_each_member's_sign": {"disagree": 0}, "on_each_pair's_order": {"disagree": 0}, "mean_difference": 0.71, "mean_absolute_difference_as_percent_of_the_mean_size": 18.8, "mean_absolute_difference_in_changes_between_members_as_percent_of_their_mean_size": 4.8}, "r²SCAN against HSE06": {"on_each_member's_sign": {"disagree": 0}, "on_each_pair's_order": {"disagree": 0}, "mean_difference": -0.92, "mean_absolute_difference_as_percent_of_the_mean_size": 24.4, "mean_absolute_difference_in_changes_between_members_as_percent_of_their_mean_size": 3.5}}}, {"quantity": "the mean of the two charges' relaxation energies, in eV", "methods_and_checks": ["DFT, in supercells of 120 to 224 sites, with the screened hybrid HSE06, r²SCAN with 1/ε∞ of exact exchange (DD-r²SCAN), the middle-range hybrid HISS and plain r²SCAN. Each has its own band edges and its own curves, along the line between the two charges' minima. A small v is a vacancy. These missed their lab check: 20 in HSE06, mostly in GaN, were too large by 0.17 eV on average (53% of their mean), as an offset and not a factor, though changes within a host were good to 28%."], "members": [{"member": "(+2/+1)", "note": "Its own record has further notes. r²SCAN's rests on an extended curve.", "HSE06": 1.41, "DD-r²SCAN": 1.5, "HISS": 1.5, "r²SCAN": 1.25}, {"member": "(+1/0)", "note": "0 is never the stable charge. Its own record has further notes. HSE06's and r²SCAN's rest on an extended curve.", "HSE06": 2.14, "DD-r²SCAN": 2.18, "HISS": 2.12, "r²SCAN": 2.04}], "agreement": {"margin": 0.03, "all methods": {"on_each_member's_sign": {"disagree": 0}, "on_each_pair's_order": {"disagree": 0}}, "DD-r²SCAN against HSE06": {"on_each_member's_sign": {"disagree": 0}, "on_each_pair's_order": {"disagree": 0}, "mean_difference": 0.065, "mean_absolute_difference_as_percent_of_the_mean_size": 3.7, "mean_absolute_difference_in_changes_between_members_as_percent_of_their_mean_size": 6.8}, "HISS against HSE06": {"on_each_member's_sign": {"disagree": 0}, "on_each_pair's_order": {"disagree": 0}, "mean_difference": 0.035, "mean_absolute_difference_as_percent_of_the_mean_size": 3.1, "mean_absolute_difference_in_changes_between_members_as_percent_of_their_mean_size": 15.1}, "r²SCAN against HSE06": {"on_each_member's_sign": {"disagree": 0}, "on_each_pair's_order": {"disagree": 0}, "mean_absolute_difference_as_percent_of_the_mean_size": 7.3, "mean_absolute_difference_in_changes_between_members_as_percent_of_their_mean_size": 8.2}}}, {"quantity": "the classical barrier to capturing a hole, in eV, where the level is in the gap and the curves give one under 2.5", "methods_and_checks": ["DFT, in supercells of 120 to 224 sites, with the screened hybrid HSE06, r²SCAN with 1/ε∞ of exact exchange (DD-r²SCAN), the middle-range hybrid HISS and plain r²SCAN. Each has its own band edges and its own curves, along the line between the two charges' minima. A small v is a vacancy. These missed their lab check: half of 16 in HSE06 were 0.12 to 2.3 eV where the measured activation energy is under 0.09, so a high one doesn't show that the real capture is slow."], "members": [{"member": "(+2/+1)", "note": "Its own record has further notes. DD-r²SCAN's rests on an extended curve.", "HSE06": 0.01, "r²SCAN": 0.09}, {"member": "(+1/0)", "note": "0 is never the stable charge. Its own record has further notes. HSE06's is over 2.5."}]}]}